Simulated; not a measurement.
{"formula": "Fe2MnAl", "space_group": "F-43m", "property": "magnetocrystalline anisotropy and orbital moments", "method": {"name": "r²SCAN with spin–orbit coupling, by second variation with a local stand-in for r²SCAN's exchange–correlation kernel in the spins' response", "program": "dft", "known_error": "We haven't tested its orbital moments against measurements."}, "notes": ["Orbital moments are means over a site's atoms, within atomic spheres, in second variation, and positive where parallel to the atom's spin.", "The finest k-mesh has 729 points, with 41 empty bands and a smearing of 0.1 eV.", "An element's sites are numbered as they come in the structure.", "The remaining notes are on the crystal's structure and ground state.", "r²SCAN puts the magnetic metals Cr, Fe and Co too low in energy beside many of their compounds, so one that has been made can seem unstable, most of all where that element is among its competing phases.", "r²SCAN can give a metal moments that are too large, or that the real one lacks, and can choose the wrong order."], "caution": "The crystal's structure or ground state is in some doubt; see the notes after the results.", "structure": {"cell": {"a": 5.86}, "sites": [["Fe", "4a", 0, 0, 0], ["Fe", "4c", 0.25, 0.25, 0.25], ["Mn", "4b", 0.5, 0.5, 0.5], ["Al", "4d", 0.75, 0.75, 0.75]], "relaxed_in": "r²SCAN", "starting_structure": "a calculated one from the Alexandria database"}, "values": {"anisotropy_constant_MJ_per_m3": null, "spin_magnetisation_T": 1.87, "orbital_moments_μB": {"spins along a": {"Fe1": 0.05, "Fe2": 0.038, "Mn": 0.009, "Al": 0.004}}}, "measured": ["Measured on Fe2MnAl (L21): saturation moment per atom 0.395 μB (spontaneous magnetisation at 4.2 or 5 K).", "Measured on MnAlFe2 (Fm-3m): saturation moment per atom 0.395 μB (magnetization).", "Measured on AlFe2Mn (Fm-3m): saturation moment per atom 0.295 μB (spontaneous magnetisation)."], "ground_state": {"method": "r²SCAN", "program": "dft", "energy_above_hull_meV_per_atom": 14, "magnetic_order": "ferromagnetic"}, "notes_on_the_results": {"notes": ["Spin–orbit coupling is added to the collinear state by second variation. In r²SCAN the spin moments within atomic spheres are Fe1 2.63, Fe2 2.53, Mn 3.30, Al −0.13 μB.", "The crystal and its order are cubic, so to second order in the coupling no direction is favoured. The fourth-order constant that is left isn't calculated. In a metal it is usually some hundredths of a MJ/m³, but can be much more where an atom has a large orbital moment.", "The remaining notes are on the crystal's structure and ground state.", "The crystal's relaxation moved far from the starting structure.", "The crystal's relaxation began in space group Imm2 with 4 atoms in the primitive cell, and ended within 0.03 Å of the higher symmetry of space group F-43m."]}, "run_times": {"this_property": ["r²SCAN single point with force-theorem magnetic anisotropy (4 atoms, 9×9×9 k-mesh, spin-polarised): 34 s on 4 vCPUs (Intel Xeon)."]}}